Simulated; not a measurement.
{"formula": "CsCaHfF7", "space_group": "Cmcm", "property": "electric field gradients and quadrupole couplings", "method": {"name": "r²SCAN", "program": "dft", "known_error": "In our tests on 74 crystals, 83 quadrupole couplings of various elements lay typically 10% from the measured ones, and within 25% four times in five, though small ones can be far off."}, "notes": ["The gradients are for atoms at rest. Vzz is the tensor's principal value of largest size. A coupling is the size of eQVzz/h, for the isotope's tabulated quadrupole moment Q (Stone, IAEA, INDC(NDS)-0833, 2021). A site's number counts its element's sites in the structure's order.", "Spin–orbit coupling is left out, which can move the gradients at and beside Hf. In our tests it moved some heavy elements' by next to nothing, and Bi's in Bi₂Se₃ by over half.", "The remaining notes are on the crystal's structure and ground state.", "The gap of a halide in r²SCAN is typically 25 to 35% too narrow, by our tests."], "caution": "Some of these results are doubtful; see the notes after them.", "values": {"sites": {"Cs": {"Vzz_1e21_V_per_m2": -8.65, "asymmetry": 0.74, "isotope": "133Cs", "quadrupole_coupling_size_MHz": 0.717, "highest_NQR_line_MHz": 0.145}, "Ca": {"Vzz_1e21_V_per_m2": -2.4, "asymmetry": 0.33, "Vzz_axis": "along a (towards a neighbouring F)", "isotope": "43Ca", "quadrupole_coupling_size_MHz": 2.37, "highest_NQR_line_MHz": 0.502}, "Hf": {"Vzz_1e21_V_per_m2": 5.06, "asymmetry": 0.22, "isotope": "177Hf", "quadrupole_coupling_size_MHz": 412, "highest_NQR_line_MHz": 87.9}, "F1": {"Vzz_1e21_V_per_m2": 6.33, "asymmetry": 0.88}, "F2": {"Vzz_1e21_V_per_m2": 4.4, "asymmetry": 0.08}, "F3": {"Vzz_1e21_V_per_m2": 4.94, "asymmetry": 0.83}, "F4": {"Vzz_1e21_V_per_m2": 4.76, "asymmetry": 0.78}}}, "structure": {"cell": {"a": 6.869, "b": 11.378, "c": 8.607}, "sites": [["Cs", "4a", 0, 0, 0], ["Ca", "4c", 0, 0.3102, 0.25], ["Hf", "4c", 0, 0.692, 0.25], ["F", "4c", 0, 0.5121, 0.25], ["F", "8f", 0, 0.3016, 0.5155], ["F", "8g", 0.1752, 0.8429, 0.25], ["F", "8g", 0.2078, 0.1441, 0.25]], "relaxed_in": "r²SCAN", "starting_structure": "a guess, made by putting other elements into another crystal's structure, and relaxing or resizing it with learned potentials"}, "ground_state": {"method": "r²SCAN", "program": "dft", "energy_above_hull_meV_per_atom": 0, "magnetic_order": "none"}, "notes_on_the_results": {"notes": ["Where the asymmetry is near 1, Vzz's sign and axis say little."]}, "run_times": {"this_property": ["r²SCAN single point with electric field gradients (20 atoms, 144 k-points): 5 s on 16 vCPUs (AMD EPYC)."]}}